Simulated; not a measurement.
{"step": "CCN* → CN* + C*", "face": "Pt(111)", "about": "Part of a network of reactions for the thermal atomic layer deposition of Pt on itself. The slab was cut from the crystal at rev-vdW-DF2's lattice (a = 3.954 Å), and is 6.8 Å thick, with its lowest 50% of atoms held. In rev-vdW-DF2's tests of this slab with Cl, CO and an adatom, a finer k-mesh than the energies' moved an energy of adsorption by up to 0.02 eV (1.5%), a wider cell (where the site was the same) by 0.03 eV (1.7%), and more held layers by 0.04 eV (2.7%), where the percentages are of those energies' mean size.", "method": "Plane-wave PAW DFT in our DFT code. rev-vdW-DF2 made the structures and vibrations, from starts that learned potentials proposed, and r²SCAN+rVV10, optB88-vdW and RPBE are single points on those structures. optB88-vdW is close kin to rev-vdW-DF2, so their agreement shows little, and RPBE has no dispersion, so it binds large fragments too weakly. A star marks what is adsorbed. Each fragment is alone in its cell on a clean face, where a film that grows is crowded and rough. Energies are electronic, with no zero-point energy unless they say so. The slab is Pt76, with its lowest 38 atoms held, in a cell of 1.29 nm² by 25 Å, with a dipole correction. Its k-mesh is 2×2 shifted for structures and 3×3 shifted for energies, which are extrapolated from a Gaussian smearing of 0.2 eV. Each energy had a search for lower electronic states. rev-vdW-DF2's also tested for a magnet, and the other methods have spin only where it found one. Wavenumbers are with the slab held still, so by the reduced mass the stretch of a bond to one of its atoms is too low, by up to about half where that atom is much the lighter. Reactants and products are each at their lowest found, and apart, from runs that aren't among those timed here. Atoms count as bonded within 1.22 times the sum of their covalent radii plus 0.1 Å, and hollows of different stacking aren't told apart.", "search": "The learned potential PET-MAD began 18 scans and 40 guesses with the bonds half made, and refined the lowest, which it also tried at 24 other places. Another learned potential climbed from 32 copies of the lowest tops. DFT tried 2 of the lowest paths, and a lower one may exist. Moves between sites and conformers are taken to be faster than the step. One calculator jumped between all these structures, which is the likely cause of any warning on its trajectory's energy.", "known_errors": ["Against 15 barriers of small molecules on Ru, Rh, Ir and NiAl, derived from measurements (three are those of functionals that match molecular beams, one of them RPBE), the mean absolute error was 0.41 eV (46% of the mean size) in rev-vdW-DF2, 0.50 (55%) in r²SCAN+rVV10, 0.35 (39%) in optB88-vdW and 0.16 (18%) in RPBE. On average rev-vdW-DF2 put the 7 from the gas 0.56 eV (77%) too low, the 5 splittings on the surface 0.29 eV (31%) too low and the 3 recombinations 0.28 eV (22%) too high. In rev-vdW-DF2, 29 differences between them of over 0.2 eV (0.87 on average) were 58% off, and 86% had the right sign. So rev-vdW-DF2 missed our pass mark (0.2 eV and 25%, with differences under 50% off and 85% right in sign). RPBE met it. Trends between faces are barely tested. No measured case had a halogen, a precursor or a large ligand, or was on Mo or a silicide.", "No measured case had B, Si, P, a bare cluster or a C–C scission, and the error in an energy of formation grows with each atom.", "A random 162 steps were searched again on PET-MAD alone, about three times as hard and from another seed. In rev-vdW-DF2 its top was over 0.1 eV lower (about 14% of a typical barrier) in 24, and that much higher in 11. Only 10 of the lower ones were converged saddles that lead to the products, and those were at most 0.5 eV lower.", "As a test of the program alone, VASP made r²SCAN+rVV10 single points on the same structures for 1099 steps of smaller fragments without spin. Its barriers differed from our DFT code's by a mean 0.004 eV (0.6% of their mean size), and by at most 0.03."], "outcome": "The top is a saddle that was converged on DFT's forces, with a negative curvature along its mode. DFT relaxations from its two sides gave the structures before and after it. Those could stop at 0.05 eV/Å, so either may be a shelf and no true minimum.", "top_above_the_reactants_eV": {"rev-vdW-DF2": 1.4, "r²SCAN+rVV10": 1.29, "optB88-vdW": 1.49, "RPBE": 1.58, "range": "0.29 eV, 20% of their mean size (0.20 eV without RPBE)"}, "reaction_energy_eV": {"rev-vdW-DF2": 0.31, "r²SCAN+rVV10": -0.02, "optB88-vdW": 0.45, "RPBE": 0.75, "range": "0.77 eV, 201% of their mean size (0.47 eV without RPBE)", "signs": "too near zero to tell"}, "rates": {"about": "By transition-state theory, at kT/h over the highest in free energy of the top and the two sides, with no tunnelling, diffusion or count of equivalent paths. Where two fragments meet, a constant is per site, and is to be multiplied by both coverages. The adsorbate's atoms vibrate harmonically on a rigid slab, with imaginary modes and those under 50 cm⁻¹ raised to that, which understates the entropy of what is loosely bound.", "°C": [200, 300, 400], "forward": {"rev-vdW-DF2_zero_point_change_to_the_top_eV": -0.06, "rev-vdW-DF2_prefactor_over_the_top_at_300_°C_per_s": "5.8e+12", "log10_rate_constant_per_s": {"rev-vdW-DF2": [-1.5, 1.0, 2.8], "r²SCAN+rVV10": [-0.3, 2.0, 3.6], "optB88-vdW": [-2.5, 0.2, 2.1], "RPBE": [-3.4, -0.6, 1.5], "range": [3.1, 2.6, 2.1], "range_without_RPBE": [2.2, 1.8, 1.5]}}, "backward": {"rev-vdW-DF2_zero_point_change_to_the_top_eV": -0.01, "rev-vdW-DF2_prefactor_over_the_top_at_300_°C_per_s": "1.6e+13", "log10_rate_constant_per_s": {"rev-vdW-DF2": [1.6, 3.7, 5.1], "r²SCAN+rVV10": [-0.7, 1.8, 3.5], "optB88-vdW": [2.2, 4.2, 5.5], "RPBE": [4.4, 6.0, 7.1], "range": [5.1, 4.2, 3.6], "range_without_RPBE": [2.9, 2.4, 2.0]}}}, "in_rev-vdW-DF2": {"apart": {"CCN*": "C to 3 Pt", "C*": "C to 3 Pt", "CN*": "C to 3 Pt; N to 1 Pt"}, "along_the_path": {"before": {"eV_against_the_top_on_the_structures_mesh": -1.4, "parting_C1–C2_Å": 1.4, "bonded": "C to 3 Pt"}, "top": {"eV_against_the_top_on_the_structures_mesh": 0.0, "parting_C1–C2_Å": 1.88, "bonded": "C to 3 Pt; C to 1 Pt"}, "after": {"eV_against_the_top_on_the_structures_mesh": -0.9, "parting_C1–C2_Å": 4.63, "bonded": "C to 3 Pt; C to 1 Pt"}}, "at_the_top": {"bonds_to_the_slab_Å": {"C1–Pt(s)": [1.9, 1.9, 2.02], "C2–Pt(s)": [1.98]}, "own_bonds_Å": {"C1–C2": 1.88, "C2–N3": 1.18}, "bader_charge_e": -0.44, "bader_charges_e": {"C1": -0.2, "C2": 0.79, "N3": -1.03}, "work_function_eV": {"clean": 5.95, "with_it": 6.46}, "d_band_centre_of_the_bonded_atoms_when_clean_eV": -2.18, "largest_move_of_a_slab_atom_Å": 0.31, "wavenumbers_cm-1": "342i 66 127 346 390 397 551 668 2042", "structure_Å": "C1 0.00 0.00 0.85; C2 -0.83 1.13 2.10; N3 -0.75 1.02 3.27; Pt(s) 1.72 0.25 0.10; Pt(s) -0.74 -1.58 0.11; Pt(s) -1.14 1.53 0.18"}}, "run_times": ["a search for a fragment's poses with the learned potential PET-MAD (79 atoms): 309 s on 16 vCPUs (AMD EPYC).", "a search for a step's saddles with the learned potential PET-MAD (79 atoms): 630 s on 16 vCPUs (AMD EPYC).", "rev-vdW-DF2 search for a saddle and its ends in our DFT code, with the learned potential PET-MAD choosing the steps (79 atoms): 1,748 s on 16 vCPUs (Intel Xeon).", "rev-vdW-DF2 relaxation of a slab in our DFT code (76 atoms): 85 s on 16 vCPUs (Intel Xeon).", "rev-vdW-DF2 single point on a slab in our DFT code, with a search for lower electronic states, 3 runs (76 to 79 atoms): 26 to 821 s each on 16 vCPUs (AMD EPYC, Intel Xeon).", "r²SCAN+rVV10 single point on a slab in our DFT code, with a search for lower electronic states, 2 runs (76 to 79 atoms): 201 to 254 s each on 16 vCPUs (AMD EPYC).", "optB88-vdW single point on a slab in our DFT code, with a search for lower electronic states, 2 runs (76 to 79 atoms): 76 to 106 s each on 16 vCPUs (AMD EPYC).", "RPBE single point on a slab in our DFT code, with a search for lower electronic states, 2 runs (76 to 79 atoms): 71 to 88 s each on 16 vCPUs (AMD EPYC, Intel Xeon).", "searches for saddles and their ends with a learned potential, and not DFT (79 atoms): 18 s on one shared H100.", "rev-vdW-DF2 force constants of an adsorbate by finite differences in our DFT code (79 atoms): 602 s on 16 vCPUs (Intel Xeon)."]}